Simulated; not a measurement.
{"formula": "Li15Au4", "space_group": "I-43d", "property": "optical response and colour of a metal", "method": {"name": "r²SCAN", "program": "dft", "known_error": "In our tests on 21 metals, its reflectance near 633 nm missed the measured one by 4 percentage points in the median, but by 19 to 28 in copper, TiN and AuAl₂, and in an earlier test by 38 in VN."}, "notes": ["The spectrum is that of independent particles, without local fields or spin–orbit coupling. The free electrons' damping isn't calculated, but taken as 0.1 eV. The transitions between bands are smeared by 0.1 eV, and their lifetimes, which would smooth peaks and dips, are left out.", "A reflectance is a flat surface's at normal incidence, and the colour is that of its mirror reflection in daylight. They and ε are means over polarisations. The film is free-standing and has that mean ε, and the sunlight is AM1.5G. The sphere is far smaller than the wavelength, and a value for a range is a mean over photon energy.", "r²SCAN puts the filled d bands of Au too high, so any transitions from them begin too low, in a true metal by some tenths of an eV.", "The lowest plasmon is taken as the first energy at which ε₁ rises through zero with an ε₂ under 2, or under 5 if that zero is sharp. The strongest peak of energy loss can lie far higher."], "values": {"unscreened_plasma_energy_of_free_electrons_eV": 3.26, "lowest_plasmon_eV": 4.02, "interband_onset_eV": null, "width_of_clear_window_above_plasmon_eV": 0.17, "reflectance_percent": {"450 nm": 87, "550 nm": 83, "633 nm": 80, "650 nm": 80}, "permittivity_at_633_nm": {"ε1": -15, "ε2": 8.3}, "interband_ε2": {"0.5 eV": 109, "0.75 eV": 51, "1 eV": 33, "1.25 eV": 28, "1.5 eV": 18, "2 eV": 8.0, "3 eV": 1.0, "5 eV": 3.2}, "plasmonic_quality_−ε1/ε2_at_633_nm": 1.8, "colour_CIELAB": {"L*": 93, "a*": -1, "b*": -4, "C*": 4}, "sunlight_absorbed_by_an_opaque_piece_percent": 18, "daylight_through_a_10_nm_film_percent": 42, "absorption_of_a_small_sphere_in_water_um2_per_um3": {"400 to 700 nm": 25, "700 to 1350 nm": 3.2}, "mean_interband_ε2_from_800_to_2500_nm": 40}, "structure": {"cell": {"a": 10.76}, "sites": [["Li", "12a", 0.375, 0, 0.25], ["Li", "48e", 0.0393, 0.3809, 0.1553], ["Au", "16c", 0.2056, 0.2056, 0.2056]], "relaxed_in": "r²SCAN", "starting_structure": "a calculated one from the Materials Project"}, "ground_state": {"method": "r²SCAN", "program": "dft", "energy_above_hull_meV_per_atom": 0, "magnetic_order": "none"}, "notes_on_the_results": {"notes": ["With the transitions between bands, the lowest plasmon lies at 4.02 eV, where the mean ε₁ rises through zero and ε₂, with the free electrons' part, is 0.35.", "Up to 8 eV, the mean ε₂ of the transitions between bands has a local peak of 3.8 at 4.8 eV. It is already over 1 at 0.3 eV, the lowest energy that is looked at, so no onset is given. But it falls under 1 higher up. Counting only energies below 5 eV, it stays there longest from 3.01 eV, and that stretch ends at 4.18 eV. It stays under 1 from the plasmon up to 4.18 eV, which is a clear window of 0.17 eV.", "Between 0.5 and 5 eV, a small sphere of it in water absorbs with its most prominent peak at 3.35 eV, where its cross-section for each volume is 466 μm² per μm³ and ε is −3.4 + 0.76i. The sphere's plasmon needs ε₁ near −3.5 and a small ε₂."]}, "run_times": {"this_property": ["r²SCAN single point with independent-particle optics (38 atoms, 5×5×5 k-mesh, 307 bands, k·p interpolation between the k-points): 61 s on 16 vCPUs (AMD EPYC)."]}}